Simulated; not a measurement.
{"formula": "Y2Rh", "space_group": "C2/m", "property": "relaxed structure and formation energy", "method": {"name": "r²SCAN", "program": "dft", "known_error": "On alloys and other crystals with few anions or none in our tests, it missed measured formation enthalpies by 0.05 eV per atom and volumes by 1.5% on average. Its competing phases and elements may have used any of our builds. Put on one zero, their energies agreed within 0.13 meV per atom in nine of ten, but about one magnetic run in fifty ended in another state."}, "notes": ["A learned potential took the relaxation's first steps, and DFT finished it. No distortion of lower symmetry was looked for, except any that an order of spins or orbitals brings, so the crystal may be unstable against one.", "The hull is built from a list of measured and predicted phases of these elements, in the same method. Most of those were relaxed by a learned potential and then loosely by DFT, which in a few left the potential's cell as it was.", "In our tests the cohesive energies of 22 transition metals missed by 0.4 eV per atom on average, and a compound carries its elements' errors in proportion.", "The states at the Fermi level are averaged over about 0.1 eV.", "A label such as Y1 counts that element's sites, in the structure's order.", "The formation energy is relative to hcp Y (ferromagnetic in r²SCAN, unlike the real metal; the moments lower that metal by about 40 meV per Y atom) and fcc Rh."], "caution": "Some of these results are doubtful; see the notes after them.", "structure": {"cell": {"a": 12.066, "b": 3.775, "c": 8.157, "beta": 124.33}, "sites": [["Y", "4i", 0.0809, 0, 0.3825], ["Y", "4i", 0.3285, 0, 0.9174], ["Rh", "4i", 0.3704, 0, 0.306]], "relaxed_in": "r²SCAN", "before_relaxation": {"source": "a calculated one from the Alexandria database", "space_group": "C2/m", "cell": {"a": 11.95, "b": 3.812, "c": 8.096, "beta": 123.49}, "sites": [["Y", "4i", 0.0816, 0, 0.3795], ["Y", "4i", 0.3296, 0, 0.9195], ["Rh", "4i", 0.3683, 0, 0.3096]]}}, "values": {"formation_energy_eV_per_atom": -0.633, "energy_above_hull_meV_per_atom": 34, "cohesive_energy_eV_per_atom": 5.19, "band_gap_eV": 0.0, "states_at_fermi_level_per_eV_per_atom": 0.86, "unenhanced_sommerfeld_coefficient_mJ_per_K2_per_mol_of_atoms": 2.02, "density_g_per_cm3": 6.08, "volume_Å3_per_atom": 25.57, "magnetic_order": "ferromagnetic", "kind_of_order_is_decided_in_this_method": false, "net_moment_μB_per_formula_unit": 0.32, "dimensions_of_bonding": 3, "is_polar": false, "nearest_neighbours_Å": {"Y–Rh": 2.78}, "neighbours": {"Y1": "4 Rh (2 at 2.93 and 2 at 2.95 Å) and 10 Y at 3.42 to 3.88 Å [1 more Rh at 3.88 Å]", "Y2": "3 Rh (2 at 2.78 and 1 at 2.91 Å) and 10 Y at 3.44 to 3.77 Å", "Rh": "7 Y at 2.78 to 2.95 Å and 1 Rh at 2.94 Å"}, "lowest_mixture_of_other_formulas": [{"formula": "Y7Rh3", "space_group": "Pnma", "share_of_atoms": 0.556, "formation_energy_eV_per_atom": -0.613, "structure_is_by_analogy": true}, {"formula": "Y5Rh3", "space_group": "P4/ncc", "share_of_atoms": 0.444, "formation_energy_eV_per_atom": -0.737, "structure_is_by_analogy": true}], "energy_above_that_mixture_meV_per_atom": 34}, "notes_on_the_results": {"notes": ["Another structure of this formula, one from OQMD in space group Pnma, is level with the crystal, and its volume is about 4% smaller.", "The magnetic order is undecided, since a rougher run with opposed spins, which are slight within the atomic spheres, ended near or below parallel spins and wasn't followed up. DFT often gives a metal weak moments that the real one lacks, so this one's may not be real."]}, "run_times": {"relaxation_and_ground_state": ["The learned potential PET-MAD, first guess at the structure, which DFT may not use (6 atoms): 10 s on 4 vCPUs (AMD EPYC).", "r²SCAN single point, 11 runs (6 atoms): from 6 s (240 k-points, light settings) to 36 s (240 k-points, spin-polarised, light settings) on 4 vCPUs (AMD EPYC), summing to 3.8 min.", "r²SCAN single point (6 atoms, 648 k-points, spin-polarised): 21 s on 16 vCPUs (AMD EPYC).", "r²SCAN relaxation, 2 runs (6 atoms, 240 k-points): 10 s (6 steps) and 17 s (spin-polarised, 5 steps) on 16 vCPUs (AMD EPYC).", "r²SCAN single point with band energies (6 atoms, 648 k-points, bands at 377 k-points, spin-polarised): 29 s on 16 vCPUs (AMD EPYC).", "Together these used 36 vCPU-minutes."]}}